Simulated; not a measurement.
{"formula": "Nd4O4Se3", "space_group": "Amm2", "property": "infrared spectrum", "method": {"name": "r²SCAN, from the harmonic vibrations at Γ and the Born charges", "program": "our DFT code", "known_error": "In our tests of r²SCAN on 200 measured infrared and Raman lines of 41 crystals, half of the frequencies were within 1.6% and nine in ten within 7%, soft ones worst, but no intensity was compared with a measurement; none of those tests used our PAW files with 4f in the core."}, "notes": ["By symmetry, the optical modes are 3A2, seen in Raman spectra alone; and 10A1 + 10B1 + 7B2, seen in both Raman and infrared spectra.", "Only a few kinds of bond are examined in naming a mode's motion, so it may also stretch others.", "The lines are at their harmonic, transverse frequencies. Stability away from Γ wasn't calculated. Intensities are areas, averaged over directions and for a mole of the formula as it's written. A relative one has the largest as 100, and is null where symmetry forbids the line. Brackets give the direction of the field that is absorbed. Only the main shares of the kinetic energy are given.", "The remaining notes are on the crystal's structure and ground state.", "Nd is calculated as trivalent, with its 4f electrons held in the core, so their moment and levels are left out. Its PAW file is pslibrary's, regenerated with an added f projector that was set by agreement with VASP.", "The gap in r²SCAN is typically 20 to 30% too narrow, by our tests."], "values": {"infrared_active_lines": 27, "strongest_line_cm-1": 336, "its_intensity_km_per_mol": 2299, "total_intensity_km_per_mol": 8020, "highest_polar_longitudinal_frequency_cm-1": 524, "lines": [{"frequency_cm-1": 48, "symmetry": "B1 (∥ a)", "relative_intensity": 5, "raman_active": true, "kinetic_energy": "Se 70%, Nd 26%"}, {"frequency_cm-1": 72, "symmetry": "B2 (∥ b)", "relative_intensity": 0, "raman_active": true, "kinetic_energy": "Se 81%, Nd 18%"}, {"frequency_cm-1": 91, "symmetry": "A1 (∥ c)", "relative_intensity": 0, "raman_active": true, "kinetic_energy": "Nd 66%, Se 28%"}, {"frequency_cm-1": 93, "symmetry": "B1 (∥ a)", "relative_intensity": 0, "raman_active": true, "kinetic_energy": "Nd 80%, Se 16%"}, {"frequency_cm-1": 98, "symmetry": "A2", "relative_intensity": null, "raman_active": true, "kinetic_energy": "Nd 75%, Se 24%"}, {"frequency_cm-1": 100, "symmetry": "B2 (∥ b)", "relative_intensity": 10, "raman_active": true, "kinetic_energy": "Se 61%, Nd 38%"}, {"frequency_cm-1": 118, "symmetry": "B1 (∥ a)", "relative_intensity": 13, "raman_active": true, "kinetic_energy": "Se 81%, Nd 19%"}, {"frequency_cm-1": 118, "symmetry": "B2 (∥ b)", "relative_intensity": 3, "raman_active": true, "kinetic_energy": "Nd 68%, Se 31%"}, {"frequency_cm-1": 126, "symmetry": "A1 (∥ c)", "relative_intensity": 6, "raman_active": true, "kinetic_energy": "Se 70%, Nd 30%"}, {"frequency_cm-1": 128, "symmetry": "B2 (∥ b)", "relative_intensity": 0, "raman_active": true, "kinetic_energy": "Nd 99%"}, {"frequency_cm-1": 132, "symmetry": "B1 (∥ a)", "relative_intensity": 1, "raman_active": true, "kinetic_energy": "Nd 85%"}, {"frequency_cm-1": 136, "symmetry": "A2", "relative_intensity": null, "raman_active": true, "kinetic_energy": "Se 76%, Nd 23%"}, {"frequency_cm-1": 138, "symmetry": "A1 (∥ c)", "relative_intensity": 8, "raman_active": true, "kinetic_energy": "Se 70%, Nd 29%"}, {"frequency_cm-1": 149, "symmetry": "B1 (∥ a)", "relative_intensity": 1, "raman_active": true, "kinetic_energy": "Se 79%, Nd 20%"}, {"frequency_cm-1": 187, "symmetry": "A1 (∥ c)", "relative_intensity": 0, "raman_active": true, "kinetic_energy": "Nd 95%"}, {"frequency_cm-1": 188, "symmetry": "B1 (∥ a)", "relative_intensity": 0, "raman_active": true, "kinetic_energy": "Nd 89%"}, {"frequency_cm-1": 194, "symmetry": "A1 (∥ c)", "relative_intensity": 0, "raman_active": true, "kinetic_energy": "Nd 99%"}, {"frequency_cm-1": 215, "symmetry": "A1 (∥ c)", "relative_intensity": 0, "raman_active": true, "kinetic_energy": "Se 98%"}, {"frequency_cm-1": 322, "symmetry": "B1 (∥ a)", "relative_intensity": 71, "raman_active": true, "kinetic_energy": "O 91%", "motion": "stretches Nd–O"}, {"frequency_cm-1": 334, "symmetry": "A1 (∥ c)", "relative_intensity": 2, "raman_active": true, "kinetic_energy": "O 98%", "motion": "stretches Nd–O"}, {"frequency_cm-1": 336, "symmetry": "B2 (∥ b)", "relative_intensity": 100, "raman_active": true, "kinetic_energy": "O 92%", "motion": "stretches Nd–O"}, {"frequency_cm-1": 351, "symmetry": "B1 (∥ a)", "relative_intensity": 37, "raman_active": true, "kinetic_energy": "O 96%", "motion": "stretches Nd–O"}, {"frequency_cm-1": 355, "symmetry": "A1 (∥ c)", "relative_intensity": 3, "raman_active": true, "kinetic_energy": "O 98%", "motion": "stretches Nd–O"}, {"frequency_cm-1": 396, "symmetry": "A2", "relative_intensity": null, "raman_active": true, "kinetic_energy": "O 98%", "motion": "stretches Nd–O"}, {"frequency_cm-1": 401, "symmetry": "B2 (∥ b)", "relative_intensity": 8, "raman_active": true, "kinetic_energy": "O 98%", "motion": "stretches Nd–O"}, {"frequency_cm-1": 435, "symmetry": "A1 (∥ c)", "relative_intensity": 72, "raman_active": true, "kinetic_energy": "O 93%", "motion": "stretches Nd–O"}, {"frequency_cm-1": 457, "symmetry": "B1 (∥ a)", "relative_intensity": 0, "raman_active": true, "kinetic_energy": "O 99%", "motion": "stretches Nd–O"}, {"frequency_cm-1": 475, "symmetry": "B1 (∥ a)", "relative_intensity": 0, "raman_active": true, "kinetic_energy": "O 97%", "motion": "stretches Nd–O"}, {"frequency_cm-1": 476, "symmetry": "B2 (∥ b)", "relative_intensity": 4, "raman_active": true, "kinetic_energy": "O 98%", "motion": "stretches Nd–O"}, {"frequency_cm-1": 504, "symmetry": "A1 (∥ c)", "relative_intensity": 0, "raman_active": true, "kinetic_energy": "O 97%", "motion": "stretches Nd–O"}]}, "structure": {"cell": {"a": 8.494, "b": 4.016, "c": 12.955}, "sites": [["Nd", "2a", 0, 0, 0], ["Nd", "2b", 0.5, 0, 0.017], ["Nd", "4c", 0.2367, 0, 0.6827], ["O", "2a", 0, 0, 0.5875], ["O", "2b", 0.5, 0, 0.6151], ["O", "4c", 0.244, 0, 0.087], ["Se", "2a", 0, 0, 0.3112], ["Se", "4c", 0.3541, 0, 0.3551]], "relaxed_in": "r²SCAN", "starting_structure": "a measured one from the Crystallography Open Database"}, "ground_state": {"method": "r²SCAN", "program": "our DFT code", "energy_above_hull_meV_per_atom": 0, "magnetic_order_without_4f_moments": "none"}, "notes_on_the_results": {"notes": ["The Born charges, as means over directions and each element's atoms, are 4.10 for Nd, −2.84 for O and −1.68 for Se. A line's dipole needn't follow from the mean Born charges, since their principal values run from −5.66 to 0.87 for Se."]}, "run_times": {"this_property": ["Our DFT code, r²SCAN DFPT Γ-point phonons, permittivity and Born charges with their ground state (11 atoms, 80 k-points, 2,240-point k-mesh for the field's response in a reduced basis): 13 min on 16 vCPUs (AMD EPYC)."]}}